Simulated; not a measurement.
{"formula": "CsLuS2", "space_group": "R-3m", "property": "quasiparticle band gap", "method": {"name": "G₀W₀ from r²SCAN with the DFT code's correction for the incomplete basis and the self-energy's off-diagonal terms, without phonons or spin–orbit coupling, but for the values that name the coupling", "program": "The DFT code, with the basis correction and the off-diagonal terms from", "known_error": "In our tests on 3 compounds of Lu, G₀W₀ from r²SCAN with the basis correction and the self-energy's diagonal alone was 0.5 eV (8%) wider than the one measured band gap, of 5.79 eV. It lay from 0 to 0.12 eV below the 2 measured optical gaps, which excitons can lower, and differed from them by 4% in the median. Spin–orbit coupling was included in 2 of those tests. This record also has the off-diagonal terms, which usually narrow the gaps of Lu's oxides. With them and with spin–orbit coupling, in one compound of Lu, G₀W₀ from r²SCAN was 0.1 eV (1%) wider than the one measured band gap, of 5.79 eV."}, "notes": ["For the gap with spin–orbit coupling, each band edge is moved as the coupling moves it in r²SCAN.", "Excitons absorb light below this gap: by some tens of meV in a covalent semiconductor, by up to several tenths of an eV in an oxide, and by 1 to 4 eV where molecular ions or separate groups, such as NO₂⁻ or VO₄³⁻, hold them.", "Coordinates of k are in the reciprocal axes of the conventional cell."], "structure": {"cell": {"a": 3.97, "c": 23.994}, "sites": [["Cs", "3a", 0, 0, 0], ["Lu", "3b", 0, 0, 0.5], ["S", "6c", 0, 0, 0.2267]], "relaxed_in": "r²SCAN+rVV10", "starting_structure": "a calculated one from the Materials Project"}, "values": {"band_gap_eV": 3.68, "gap_type": "indirect", "valence_top_at": "Γ", "conduction_bottom_at": "zone-boundary point k = (0, 0.5, 1)", "least_direct_gap_eV": 4.45, "least_direct_gap_at": "zone-boundary point k = (0, 0.5, 1)", "numerical_error_eV": 0.25, "quasiparticle_weight_at_valence_top": 0.78, "quasiparticle_weight_at_conduction_bottom": 0.82, "gap_between_the_same_states_in_r²SCAN_eV": 2.38, "gap_between_the_same_states_with_bare_exchange_eV": 9.2, "band_gap_with_spin_orbit_eV": 3.63, "least_direct_gap_with_spin_orbit_eV": 4.4}, "ground_state": {"method": "r²SCAN+rVV10", "program": "dft", "energy_above_hull_meV_per_atom": 0, "band_gap_eV": 2.33, "magnetic_order": "none"}, "notes_on_the_results": {"notes": ["G₀W₀ starts from r²SCAN without rVV10, whose gap on this structure is 2.38 eV.", "On 128 k-points, with the screening and the empty bands cut off at 100 eV, G₀W₀'s gap is an unconverged 3.45 eV between the two states that form the edges with the basis correction, but before the bands mix. Extrapolating the mesh, from 49 and 128 points, changes that by 0.00 eV. The DFT code's own correction for the incomplete basis, taken from two further runs on that finer mesh, one without it and one with it and with the program's own choice of bands and screening cutoff, changes it by +0.30 eV. The self-energy's off-diagonal terms, which let the bands mix, are from one more run on that mesh, and change the gap by −0.06 eV. The numerical error is about ±0.25 eV, mostly from the basis. The basis's share of that error isn't measured for this crystal, but is taken as 40% of the correction, and at least 0.25 eV. That of the mixing isn't estimated, and is left out.", "Where r²SCAN mixes Lu's filled 4f levels into the valence top, the off-diagonal terms can undo part of that and raise the top, though no second code has checked by how much.", "The weights Z, the gaps between the same states and any remark on the bands' order are for the states before they mix.", "The compact f levels of Lu converge very slowly with the basis in GW, so where they form a band edge, the gap rests on the DFT code's correction for that basis, and may be off by a few tenths of an eV. Its accuracy isn't established for Lu, where the error may be larger.", "The quasiparticle equation is linearised, but for the off-diagonal terms' effect, which is the difference between its roots with and without them. The weights Z are from the runs without the basis correction.", "The DFT code gives the quasiparticle levels and their correction for the basis, and our own scripts extrapolate them in k-points and interpolate them onto a denser mesh of k-points."]}, "run_times": {"this_property": ["G₀W₀@r²SCAN quasiparticle energies with their ground state, 2 runs (4 atoms, 271 bands, 100 eV screening cutoff): 11 s (32 k-points) and 18 s (49 k-points) on 4 vCPUs (Intel Xeon).", "G₀W₀@r²SCAN quasiparticle energies with their ground state (4 atoms, 128 k-points, 271 bands, 100 eV screening cutoff): 23 s on 16 vCPUs (Intel Xeon).", "r²SCAN+rVV10 single point with band energies (4 atoms, 100 k-points, bands at 7 k-points): 9 s on 4 vCPUs (Intel Xeon).", "G₀W₀@r²SCAN quasiparticle energies without the basis correction, with their ground state (4 atoms, 128 k-points, 271 bands, 100 eV screening cutoff): 69 s on 4 vCPUs (Intel Xeon).", "G₀W₀@r²SCAN quasiparticle energies with the basis correction, with their ground state (4 atoms, 128 k-points, 180 bands, 100 eV screening cutoff): 72 s on 4 vCPUs (Intel Xeon).", "G₀W₀@r²SCAN quasiparticle energies with the basis correction and off-diagonal terms, with their ground state (4 atoms, 128 k-points, 180 bands, 100 eV screening cutoff): 93 s on 4 vCPUs (Intel Xeon).", "r²SCAN single point, 2 runs (4 atoms): 7 s (100 k-points) and 7 s (432 k-points) on 4 vCPUs (AMD EPYC).", "r²SCAN single point with band energies, 2 runs (4 atoms, 100 k-points): 5 s (bands at 13 k-points) and 7 s (bands at 60 k-points) on 4 vCPUs (AMD EPYC).", "r²SCAN+SOC single point with band energies (4 atoms, 100 k-points, with a search for the band edges over many further k-points): 6 s on 16 vCPUs (Intel Xeon).", "Together these used 28 vCPU-minutes."]}}